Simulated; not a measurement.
{"formula": "BiScWO6", "space_group": "P-31c", "property": "phonon spectrum", "method": {"name": "harmonic phonons by finite displacements in r²SCAN", "program": "Our DFT code for the forces and phonopy 4.13 for the interpolation, with our own scripts for the force constants and sums", "known_error": "In our tests of r²SCAN, 11 of 136 crystals with a measured structure had an imaginary mode, and in 7 crystals whose lowest mode was at 20i to 73i cm⁻¹, VASP's lay within 9 cm⁻¹ of it."}, "notes": ["The force constants are from frozen waves at 4 distinct wavevectors, on a superlattice that is at least 10 Å across.", "The LO–TO splitting is from Born charges and ε∞ found by perturbation theory in our DFT code with r²SCAN.", "The zone's boundary is listed only where a wave doubles the cell.", "The dispersion's lines are in the reciprocal axes of the conventional cell, and run from Γ up to the wave that doubles the primitive cell. A point with * is interpolated, which is least sure for the lowest branches, and can make a real mode imaginary. At ζ = 0 the longitudinal modes have their shift for that direction.", "A negative frequency is an imaginary one.", "The vibrations are calculated without spin–orbit coupling, which can shift them with such heavy atoms.", "The remaining notes are on the crystal's structure and ground state.", "The gap in r²SCAN is typically 20 to 30% too narrow, by our tests.", "With spin–orbit coupling a gap in r²SCAN is usually too narrow, so it needn't be nearer the real one than the gap without."], "caution": "Some of these results are doubtful; see the notes after them.", "structure": {"cell": {"a": 5.317, "c": 9.769}, "sites": [["Bi", "2b", 0, 0, 0], ["Sc", "2c", "1/3", "2/3", 0.25], ["W", "2d", "2/3", "1/3", 0.25], ["O", "12i", 0.0239, 0.377, 0.6402]], "relaxed_in": "r²SCAN", "starting_structure": "a calculated one from the Alexandria database"}, "values": {"has_imaginary_modes": true, "most_imaginary_frequency_cm-1": -80, "most_imaginary_at": "Γ", "highest_frequency_cm-1": 796, "optical_frequencies_at_gamma_cm-1": [-80, 32, 32, 82, 82, 91, 96, 96, 106, 139, 143, 171, 171, 186, 216, 216, 260, 260, 285, 287, 287, 300, 314, 314, 336, 336, 341, 341, 354, 411, 411, 411, 452, 452, 458, 465, 465, 484, 505, 505, 533, 533, 570, 570, 584, 586, 612, 612, 708, 782, 787], "frequencies_at_zone_boundary_cm-1": {"M": [-59, -38, 16, 47, 54, 77, 82, 89, 96, 107, 116, 144, 145, 155, 166, 204, 205, 213, 224, 235, 256, 257, 280, 286, 293, 299, 303, 330, 350, 353, 381, 392, 397, 424, 448, 450, 452, 456, 478, 490, 498, 515, 525, 529, 537, 545, 579, 595, 617, 618, 684, 697, 785, 791], "A": [40, 40, 40, 40, 70, 70, 88, 88, 88, 88, 109, 109, 159, 159, 194, 194, 194, 194, 245, 245, 276, 276, 276, 276, 332, 332, 332, 332, 338, 338, 367, 367, 367, 367, 458, 458, 458, 458, 461, 461, 517, 517, 517, 517, 584, 584, 596, 596, 596, 596, 704, 704, 785, 785], "L": [40, 40, 54, 54, 60, 60, 80, 80, 105, 105, 126, 126, 156, 156, 174, 174, 222, 222, 231, 231, 267, 267, 285, 285, 290, 290, 317, 317, 352, 352, 407, 407, 410, 410, 427, 427, 446, 446, 485, 485, 505, 505, 532, 532, 536, 536, 590, 590, 619, 619, 689, 689, 788, 788]}, "dispersion_cm-1": {"(ζ, 0, 0)": {"ζ = 0": [-80, 0, 0, 0, 32, 62, 81, 91, 96, 96, 106, 130, 139, 143, 171, 174, 186, 216, 216, 260, 285, 287, 287, 300, 309, 314, 322, 336, 336, 341, 354, 411, 411, 411, 418, 452, 458, 465, 465, 484, 492, 505, 533, 533, 570, 570, 584, 586, 612, 612, 708, 717, 782, 787], "ζ = 1/4*": [-17, 22, 39, 66, 72, 78, 81, 95, 98, 101, 115, 124, 125, 136, 164, 187, 188, 218, 232, 257, 265, 278, 287, 293, 311, 316, 320, 330, 332, 345, 367, 386, 406, 418, 433, 442, 455, 462, 479, 484, 489, 505, 523, 526, 541, 570, 591, 594, 604, 619, 700, 708, 785, 793], "ζ = 1/2": [-59, -38, 16, 47, 54, 77, 82, 89, 96, 107, 116, 144, 145, 155, 166, 204, 205, 213, 224, 235, 256, 257, 280, 286, 293, 299, 303, 330, 350, 353, 381, 392, 397, 424, 448, 450, 452, 456, 478, 490, 498, 515, 525, 529, 537, 545, 579, 595, 617, 618, 684, 697, 785, 791]}, "(ζ, ζ, 0)": {"ζ = 0": [-80, 0, 0, 0, 32, 62, 81, 91, 96, 96, 106, 130, 139, 143, 171, 174, 186, 216, 216, 260, 285, 287, 287, 300, 309, 314, 322, 336, 336, 341, 354, 411, 411, 411, 418, 452, 458, 465, 465, 484, 492, 505, 533, 533, 570, 570, 584, 586, 612, 612, 708, 717, 782, 787], "ζ = 1/3*": [35, 35, 48, 61, 61, 61, 96, 96, 101, 104, 136, 136, 153, 153, 167, 184, 224, 224, 237, 237, 260, 276, 276, 286, 286, 311, 311, 323, 341, 351, 393, 393, 411, 422, 422, 422, 436, 453, 487, 487, 511, 511, 513, 518, 541, 541, 581, 581, 632, 632, 672, 684, 793, 793], "ζ = 1/2": [-59, -38, 16, 47, 54, 77, 82, 89, 96, 107, 116, 144, 145, 155, 166, 204, 205, 213, 224, 235, 256, 257, 280, 286, 293, 299, 303, 330, 350, 353, 381, 392, 397, 424, 448, 450, 452, 456, 478, 490, 498, 515, 525, 529, 537, 545, 579, 595, 617, 618, 684, 697, 785, 791]}, "(0, 0, ζ)": {"ζ = 0": [0, 0, 0, 32, 32, 81, 81, 91, 96, 96, 100, 139, 143, 155, 171, 171, 216, 216, 232, 260, 260, 285, 287, 287, 300, 314, 314, 336, 336, 341, 341, 354, 411, 411, 452, 452, 458, 465, 465, 465, 505, 505, 533, 533, 570, 570, 584, 586, 612, 612, 699, 708, 782, 787], "ζ = 1/4*": [23, 23, 38, 42, 42, 81, 81, 87, 95, 95, 103, 123, 155, 157, 178, 178, 210, 210, 235, 266, 266, 266, 283, 283, 319, 323, 323, 335, 335, 345, 345, 350, 397, 397, 454, 454, 459, 463, 463, 464, 509, 509, 527, 527, 580, 580, 584, 585, 608, 608, 701, 707, 783, 786], "ζ = 1/2": [40, 40, 40, 40, 70, 70, 88, 88, 88, 88, 109, 109, 159, 159, 194, 194, 194, 194, 245, 245, 276, 276, 276, 276, 332, 332, 332, 332, 338, 338, 367, 367, 367, 367, 458, 458, 458, 458, 461, 461, 517, 517, 517, 517, 584, 584, 596, 596, 596, 596, 704, 704, 785, 785]}}, "density_of_states": {"bin_width_cm-1": 40, "percent_of_modes": [3, 7, 9, 6, 4, 5, 5, 8, 6, 4, 5, 7, 7, 6, 5, 4, 0, 3, 0, 4], "percent_imaginary": 0.8}, "mean_frequency_cm-1": null, "zero_point_energy_meV_per_atom": null, "vibrational_entropy_J_per_K_mol_atoms": null, "isochoric_heat_capacity_J_per_K_mol_atoms": null}, "ground_state": {"method": "r²SCAN", "program": "our DFT code", "energy_above_hull_meV_per_atom": 41, "magnetic_order": "none"}, "notes_on_the_results": {"notes": ["There are imaginary modes at 2 of the 4 wavevectors that were calculated. The lowest calculated mode is 80i cm⁻¹ at Γ. It has 40% of its kinetic energy on Sc, 37% on O and 19% on Bi, and moves the atoms mostly along c. Sc moves furthest. So the crystal would distort at 0 K, unless zero-point motion prevents it. Heat can make such a structure stable, which harmonic phonons can't show.", "The optical frequencies at Γ are without the shift of the longitudinal modes, which takes none above the highest.", "The sums over the modes don't count as values, since they need every mode to be real. With every imaginary mode, which is 0.8% of all, taken as a real one of the same size, the sums over the zone give a mean frequency of 340 cm⁻¹, a zero-point energy of 63.3 meV per atom, and at 298 K an entropy of 22.7 and a heat capacity of 19.3 J/(K·mol of atoms). The lowest gap in the spectrum runs from 633 to 661 cm⁻¹."]}, "run_times": {"this_property": ["Our DFT code, r²SCAN single point (18 atoms, 144 k-points): 18 s on 4 vCPUs (AMD EPYC).", "Our DFT code, r²SCAN single point, 47 runs: from 15 s (18 atoms, 144 k-points) to 95 s (36 atoms, 72 k-points) on 16 vCPUs, summing to 28 min.", "Our DFT code, r²SCAN DFPT permittivity and Born charges with their ground state (18 atoms, 75 k-points, further k-points of its own for the field's response): 19 s on 16 vCPUs (AMD EPYC).", "phonopy, phonon spectrum and thermal properties from given force constants (18 atoms): 5 s on 4 vCPUs (AMD EPYC).", "phonopy, phonon density of states from given force constants (18 atoms): 3 s on 4 vCPUs (AMD EPYC).", "phonopy, phonon dispersion from given force constants (18 atoms): 2 s on 4 vCPUs (AMD EPYC).", "Together these used 7.6 vCPU-hours."]}}